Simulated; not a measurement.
{"formula": "SrCa2MnCl8", "space_group": "P2/m", "property": "magnetic ground state among collinear orders", "method": {"name": "r²SCAN+U+rVV10 (U = 1.7 eV on Mn)", "program": "dft", "known_error": "On oxides and halides with a U in our tests, it told rightly whether a magnet has a net moment or is an antiferromagnet in 158 of 184, missed measured ordered moments by 0.3 μB on average, and gave an order to 10 of 11 that really have none. Its competing phases and elements may have used any of our builds. Put on one zero, their energies agreed within 0.13 meV per atom in nine of ten, but about one magnetic run in fifty ended in another state."}, "notes": ["The moments are spins alone, and a site's is that within a sphere whose radius is about 0.4 of its atom's shortest bond.", "In our tests on five chlorides and bromides, the gap in r²SCAN with a U was up to 1.5 eV too narrow."], "caution": "Some of these results are doubtful; see the notes after them.", "values": {"magnetic_order": "ferromagnetic", "kind_of_order_is_decided_in_this_method": false, "net_moment_μB_per_formula_unit": 5.0, "magnetisation_T": 0.18, "site_moments_μB": {"Mn": 4.51}, "list_of_orders": [{"order": "spins opposed in all of the Mn–Mn pairs at 6.14 Å, none at 6.41 Å and all at 8.23 Å", "energy_meV_per_magnetic_atom": -0.3}, {"order": "spins opposed in all of the Mn–Mn pairs at 6.14 Å, none at 6.41 Å and none at 8.23 Å", "energy_meV_per_magnetic_atom": -0.2}, {"order": "spins opposed in none of the Mn–Mn pairs at 6.14 Å, all at 6.41 Å and all at 8.23 Å", "energy_meV_per_magnetic_atom": -0.2}, {"order": "spins opposed in none of the Mn–Mn pairs at 6.14 Å, all at 6.41 Å and none at 8.23 Å", "energy_meV_per_magnetic_atom": -0.2}, {"order": "parallel spins", "energy_meV_per_magnetic_atom": 0}]}, "structure": {"cell": {"a": 6.139, "b": 8.23, "c": 6.409, "beta": 90.35}, "sites": [["Sr", "1a", 0, 0, 0], ["Ca", "2l", 0.5, 0.2607, 0.5], ["Mn", "1b", 0, 0.5, 0], ["Cl", "2m", 0.2676, 0, 0.6405], ["Cl", "2n", 0.2499, 0.5, 0.6726], ["Cl", "4o", 0.236, 0.2769, 0.156]], "relaxed_in": "r²SCAN+U+rVV10 (U = 1.7 eV on Mn)", "starting_structure": "a calculated one from the Alexandria database"}, "ground_state": {"method": "r²SCAN+U+rVV10", "program": "dft", "energy_above_hull_meV_per_atom": 39}, "notes_on_the_results": {"notes": ["By their coarse meshes of k-points, the list's energies can be several meV off.", "The lowest orders that were compared lie within 1 meV per magnetic atom of each other, so in this method the crystal would order only below about 10 K, if at all, unless other pairs of spins couple more strongly.", "The magnetic order is undecided, since the lowest states are too close to rank with confidence. One of them has opposed spins and no net moment, and the values are for another.", "No state is clearly lower than this one, of those found from eight collinear starts. The list's distances and energies, per Mn, are from rougher runs with fewer k-points, on the structure relaxed from parallel spins. With the full k-points, and relaxed only where that promised a gain, the best other state lies 0.3 meV per Mn lower. That is so slight that parallel spins are shown by convention. The gap depends on the order: in r²SCAN+U+rVV10 and on the same k-points, another state, with opposed spins and no net moment, has a gap that is 0.13 eV wider. The list leaves out further states, from −0.1 up."]}}